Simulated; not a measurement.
{"series": "β-Hydride elimination from X in PbX2, in the gas", "what_changes": "the ligand X", "about": "These values are gathered from the members' own records, and the series may have further members that aren't given here. A pair of members is compared in the methods that have both. The methods disagree on it if two put it in opposite orders, each by more than any stated margin, and it's otherwise too close to tell if one is within that margin. Signs are counted likewise. A percentage is null where the mean size is within the margin. Agreement between methods doesn't show that they're right.", "quantities": [{"quantity": "the reaction's enthalpy at 298 K, in kJ/mol", "methods_and_checks": ["Single points, in Gaussian bases, on PBE0-D3(BJ) structures, with shared vibrational and spin–orbit terms. CCSD(T) is in a triple-zeta basis, with MP2's correction to quadruple zeta. A member may never have been made. The check that follows covers only the members that are marked as within it. On 16 measured enthalpies of reductive elimination (of H2, CH4, SiH4 or a halogen, mostly from groups 13 and 14), ωB97M-V is off by a mean of 11 kJ/mol (3.7%), and passes the marks that were set beforehand."], "members": [{"member": "PbEt2 (X = Et)", "ωB97M-V": 99.8, "PBE0-D3(BJ)": 114.6, "r²SCAN-D4": 107.6, "ωB97M(2)": 104.9, "CCSD(T)": 101.0}, {"member": "Pb(NMe2)2 (X = NMe2, dimethylamido)", "ωB97M-V": 102.2, "PBE0-D3(BJ)": 114.1, "r²SCAN-D4": 112.3, "ωB97M(2)": 108.9, "CCSD(T)": 103.2}, {"member": "Pb(NEtMe)2 (X = NEtMe, ethylmethylamido)", "ωB97M-V": 83.6, "PBE0-D3(BJ)": 92.3, "r²SCAN-D4": 89.5, "ωB97M(2)": 91.6, "CCSD(T)": 88.5}, {"member": "Pb(NEt2)2 (X = NEt2, diethylamido)", "ωB97M-V": 78.0, "PBE0-D3(BJ)": 86.7, "r²SCAN-D4": 84.1, "ωB97M(2)": 85.4, "CCSD(T)": 82.8}, {"member": "Pb(OMe)2 (X = OMe, methoxo)", "ωB97M-V": 143.2, "PBE0-D3(BJ)": 152.9, "r²SCAN-D4": 158.0, "ωB97M(2)": 149.8, "CCSD(T)": 145.0}, {"member": "Pb(OEt)2 (X = OEt, ethoxo)", "ωB97M-V": 120.8, "PBE0-D3(BJ)": 127.5, "r²SCAN-D4": 131.3, "ωB97M(2)": 129.1, "CCSD(T)": 127.0}, {"member": "Pb(OiPr)2 (X = OiPr, isopropoxo)", "ωB97M-V": 108.0, "PBE0-D3(BJ)": 112.2, "r²SCAN-D4": 115.9, "ωB97M(2)": 117.9, "CCSD(T)": 117.1}], "agreement": {"margin": 4.0, "all methods": {"on_each_member's_sign": {"agree": 7, "disagree": 0}, "on_each_pair's_order": {"agree": 18, "disagree": 0, "too_close_to_tell": 3}}, "PBE0-D3(BJ) against ωB97M-V": {"on_each_member's_sign": {"agree": 7, "disagree": 0}, "on_each_pair's_order": {"agree": 18, "disagree": 0, "too_close_to_tell": 3}, "mean_difference": 9.24, "mean_absolute_difference_as_percent_of_the_mean_size": 8.8, "mean_absolute_difference_in_changes_between_members_as_percent_of_their_mean_size": 15.5}, "r²SCAN-D4 against ωB97M-V": {"on_each_member's_sign": {"agree": 7, "disagree": 0}, "on_each_pair's_order": {"agree": 19, "disagree": 0, "too_close_to_tell": 2}, "mean_difference": 9.01, "mean_absolute_difference_as_percent_of_the_mean_size": 8.6, "mean_absolute_difference_in_changes_between_members_as_percent_of_their_mean_size": 13.6}, "ωB97M(2) against ωB97M-V": {"on_each_member's_sign": {"agree": 7, "disagree": 0}, "on_each_pair's_order": {"agree": 20, "disagree": 0, "too_close_to_tell": 1}, "mean_difference": 7.43, "mean_absolute_difference_as_percent_of_the_mean_size": 7.1, "mean_absolute_difference_in_changes_between_members_as_percent_of_their_mean_size": 6.9}, "CCSD(T) against ωB97M-V": {"on_each_member's_sign": {"agree": 7, "disagree": 0}, "on_each_pair's_order": {"agree": 20, "disagree": 0, "too_close_to_tell": 1}, "mean_difference": 4.14, "mean_absolute_difference_as_percent_of_the_mean_size": 3.9, "mean_absolute_difference_in_changes_between_members_as_percent_of_their_mean_size": 13.4}}}, {"quantity": "the saddle point's enthalpy over the separate reactants at 298 K, in kJ/mol", "methods_and_checks": ["Single points, in Gaussian bases, on PBE0-D3(BJ) structures, with shared vibrational and spin–orbit terms. CCSD(T) is in a triple-zeta basis, with MP2's correction to quadruple zeta. A member may never have been made. The check that follows covers only the members that are marked as within it. A check on 9 measured activation energies (of β-hydride elimination from alkyls of B, Al and Ga, and of the decay of SiH4, Si2H6 and GeH4) missed its marks, as only 5 gave a saddle in PBE0. With ωB97M-V added for such saddles, 9 of the same cases give one, and ωB97M-V is off by a mean of 10 kJ/mol (6.3%), and most on Si2H6, whose saddle lies under its products. Its changes between like molecules are 83% off, and too few are clear for a verdict."], "members": [{"member": "PbEt2 (X = Et)", "note": "In enthalpy the saddle lies below the separate products, so parting those takes more than this barrier.", "ωB97M-V": 99.3, "PBE0-D3(BJ)": 95.0, "r²SCAN-D4": 83.2, "ωB97M(2)": 99.1, "CCSD(T)": 96.6}, {"member": "Pb(NMe2)2 (X = NMe2, dimethylamido)", "ωB97M-V": 126.4, "PBE0-D3(BJ)": 125.0, "r²SCAN-D4": 118.3, "ωB97M(2)": 131.6, "CCSD(T)": 126.8}, {"member": "Pb(NEtMe)2 (X = NEtMe, ethylmethylamido)", "ωB97M-V": 111.3, "PBE0-D3(BJ)": 110.1, "r²SCAN-D4": 102.1, "ωB97M(2)": 117.7, "CCSD(T)": 114.3}, {"member": "Pb(NEt2)2 (X = NEt2, diethylamido)", "ωB97M-V": 108.7, "PBE0-D3(BJ)": 107.4, "r²SCAN-D4": 99.3, "ωB97M(2)": 114.9, "CCSD(T)": 112.2}, {"member": "Pb(OMe)2 (X = OMe, methoxo)", "note": "PBE0-D3(BJ) gave no saddle here that could be followed down to both sides, so for this barrier the structures and vibrations of the saddle and the reactants are ωB97M-V's. In enthalpy the saddle lies below the separate products, so parting those takes more than this barrier.", "ωB97M-V": 122.7, "PBE0-D3(BJ)": 121.9, "r²SCAN-D4": 119.2, "ωB97M(2)": 130.6, "CCSD(T)": 126.9}, {"member": "Pb(OEt)2 (X = OEt, ethoxo)", "note": "In enthalpy the saddle lies below the separate products, so parting those takes more than this barrier.", "ωB97M-V": 103.6, "PBE0-D3(BJ)": 101.7, "r²SCAN-D4": 98.6, "ωB97M(2)": 111.8, "CCSD(T)": 109.8}, {"member": "Pb(OiPr)2 (X = OiPr, isopropoxo)", "note": "In enthalpy the saddle lies below the separate products, so parting those takes more than this barrier.", "ωB97M-V": 94.7, "PBE0-D3(BJ)": 89.8, "r²SCAN-D4": 84.6, "ωB97M(2)": 102.5, "CCSD(T)": 101.1}], "agreement": {"margin": 4.0, "all methods": {"on_each_member's_sign": {"agree": 7, "disagree": 0}, "on_each_pair's_order": {"agree": 16, "disagree": 1, "too_close_to_tell": 4}}, "PBE0-D3(BJ) against ωB97M-V": {"on_each_member's_sign": {"agree": 7, "disagree": 0}, "on_each_pair's_order": {"agree": 19, "disagree": 0, "too_close_to_tell": 2}, "mean_difference": -2.26, "mean_absolute_difference_as_percent_of_the_mean_size": 2.1, "mean_absolute_difference_in_changes_between_members_as_percent_of_their_mean_size": 12.8}, "r²SCAN-D4 against ωB97M-V": {"on_each_member's_sign": {"agree": 7, "disagree": 0}, "on_each_pair's_order": {"agree": 16, "disagree": 0, "too_close_to_tell": 5}, "mean_difference": -8.77, "mean_absolute_difference_as_percent_of_the_mean_size": 8.0, "mean_absolute_difference_in_changes_between_members_as_percent_of_their_mean_size": 33.0}, "ωB97M(2) against ωB97M-V": {"on_each_member's_sign": {"agree": 7, "disagree": 0}, "on_each_pair's_order": {"agree": 17, "disagree": 0, "too_close_to_tell": 4}, "mean_difference": 5.93, "mean_absolute_difference_as_percent_of_the_mean_size": 5.5, "mean_absolute_difference_in_changes_between_members_as_percent_of_their_mean_size": 21.5}, "CCSD(T) against ωB97M-V": {"on_each_member's_sign": {"agree": 7, "disagree": 0}, "on_each_pair's_order": {"agree": 17, "disagree": 1, "too_close_to_tell": 3}, "mean_difference": 3.0, "mean_absolute_difference_as_percent_of_the_mean_size": 3.4, "mean_absolute_difference_in_changes_between_members_as_percent_of_their_mean_size": 26.8}}}]}